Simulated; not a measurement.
{"material": "amorphous SiO₂/largely crystalline HfO₂ with an oxide layer of 75% Ti and 25% Lu", "family": "dipole layers between amorphous silica and largely crystalline hafnia", "design": {"dopant": "Ti", "codopant": "Lu", "share": 25}, "added_cations_1e14_per_cm2": {"Lu": 1.81, "Ti": 5.44}, "method": "Learned potentials made this structure. NEP89 quenched the two films, and PET-MAD relaxed them, and then, with every mass set to 25 u, melted the middle of the stack at 5000 K, held it at 3200 K for 4.5 ps, cooled it to 1400 K in 9 ps and then to 100 K, and relaxed it. r²SCAN at 500 eV (PAW, Γ point, dipole correction) then relaxed it for up to 12 steps, towards 0.12 eV/Å. Atoms tagged 0 stayed where the potentials put them, and those tagged 2 moved as one body. The undoped stacks' and crystalline oxides' values were calculated beforehand in the DFT code, with the same PAW files. A threshold shift is the vacuum step of a blank, which is the same stack with a layer of HfO₂, less this stack's.", "check_against_measurements": "This method missed its check: for six elements, differences between mean shifts were 0.32 V off, where 0.25 was allowed and predicting no change gives 0.44. That supports a large change's direction, and not its size. The other quantities are unchecked. No measured shift was compared for Lu. Measured with Ti alone, in other stacks: about +0.25 V for 1 nm of its oxide (Maeng et al., Applied Physics Letters 96, 082905, 2010).", "limits": "There is no silicon channel, gate metal or fixed charge, and the layer was put at the interface by hand. The potentials have no explicit long-range electrostatics. PET-MAD's energies favour large dipoles more than r²SCAN's do, so it probably exaggerates differences between layers. The slab's free faces can set its gap. The melt's height is fixed by an assumed volume for each oxide, which the added thickness mostly repeats.", "note": "This is one small glass. Its step scatters from glass to glass by 0.6 to 1.2 V, depending on the layer, so only the mean of many is a prediction. A state's shares are as the DFT code divides it among the atoms, and another division would give other shares.", "zero_of_the_shifts": "The blank only adds HfO₂ to HfO₂, which should shift nothing, yet its vacuum step lies 0.26 ± 0.05 V from that of the stack with no layer, for an unknown cause. So the zero of these shifts is unsure by about that much, and those from the blank were mostly more negative than the measured ones. This layer's mean shift is negative from the blank and positive from the stack with no layer, so the calculation doesn't show which way it moves a threshold.", "threshold_shift_of_all_cells_V": {"mean": -0.099, "standard_error": 0.064, "cells": 126, "mean_from_the_stack_with_no_layer": 0.167}, "r2SCAN": {"vacuum_step_hafnia_less_silica_eV": -2.3, "slab_gap_eV": 2.519, "highest_filled_state_shares": {"O": 0.91, "Si": 0.03, "Hf": 0.0, "Ti": 0.0, "Lu": 0.06}, "lowest_empty_state_shares": {"O": 0.21, "Si": 0.0, "Hf": 0.05, "Ti": 0.74, "Lu": 0.0}, "threshold_shift_V": 0.729, "largest_force_left_eV_per_angstrom": 0.067, "dopants": {"Lu": {"effective_coordination_number": 4.44, "oxygen_bond_angstrom": 2.146, "share_of_its_oxygens_on_Si": 0.67, "share_of_its_oxygens_on_Hf": 0.33}, "Ti": {"effective_coordination_number": 4.62, "oxygen_bond_angstrom": 1.898, "share_of_its_oxygens_on_Si": 0.36, "share_of_its_oxygens_on_Hf": 0.68}}, "Si_O_Si_bridges": 39, "oxygens_on_one_Si": 18, "O_O_bonds": 0}, "structure_from_the_learned_potentials": {"cell_angstrom": [10.5, 10.5, 29.0], "elements": "O Si Si O O Si Si O O Si O O O O O O Si Si O O O O O Si O O O O O Si O O Si Si Si O O O O O Si O Si O O Si O Si O O O O O O Si Si Si O Si O Si O O O O O Si Si Si O O O O O O O Hf O O Hf Hf O Hf O Hf O O Hf O O O Hf O O Hf O Hf O O Hf O O O O Hf O O O Hf Hf O O O Hf O Hf O Hf O O O Hf O Hf O Hf O O O Hf O O Hf O O Hf O Hf O O O Hf O O O Ti Ti O Lu O Ti O O O Ti Ti Ti O O O O O Lu O O O O", "tags": "01110110100100100000110011110000010110001101001101000110001101001101100012212112121121211212222111121122221221122221211121122112121112212211212211111111111111111111111", "positions_angstrom": [[3.617, 1.126, 7.366], [10.017, 2.836, 11.14], [6.49, 1.484, 10.937], [7.638, 0.802, 10.02], [2.63, 7.328, 5.539], [6.92, 8.58, 14.124], [2.345, 1.934, 11.377], [6.095, 4.151, 5.776], [8.267, 8.754, 13.19], [1.507, 3.139, 6.162], [9.418, 0.23, 5.993], [4.583, 8.302, 11.022], [2.141, 4.634, 5.923], [0.182, 6.115, 5.985], [5.979, 2.792, 10.132], [10.441, 2.784, 5.83], [6.279, 2.517, 5.966], [1.749, 6.162, 6.315], [7.219, 9.412, 6.845], [8.988, 1.961, 7.916], [1.348, 0.94, 12.261], [9.066, 3.938, 10.554], [2.459, 2.173, 5.265], [8.832, 9.543, 6.946], [6.658, 7.017, 14.527], [5.383, 0.338, 11.207], [0.478, 8.881, 12.343], [10.0, 7.237, 14.325], [9.32, 8.074, 6.549], [2.61, 7.685, 8.635], [4.846, 8.746, 6.306], [6.202, 2.205, 7.565], [6.778, 5.261, 6.767], [9.827, 8.679, 13.524], [9.443, 6.507, 6.921], [10.072, 1.468, 10.238], [6.914, 2.113, 12.379], [1.699, 2.822, 7.757], [9.465, 6.393, 8.552], [7.808, 2.2, 5.515], [9.464, 5.677, 14.458], [6.337, 6.346, 10.477], [3.26, 8.761, 6.082], [1.705, 8.11, 9.959], [5.09, 1.649, 5.25], [9.194, 1.832, 6.291], [2.783, 1.626, 9.863], [4.805, 9.546, 11.994], [9.324, 9.931, 8.444], [9.825, 7.043, 11.169], [3.969, 6.852, 8.948], [2.619, 8.9, 7.56], [6.53, 4.688, 8.266], [9.598, 2.649, 12.762], [5.487, 5.85, 14.558], [3.077, 2.262, 8.393], [6.088, 8.315, 7.212], [6.265, 6.781, 6.722], [0.814, 7.579, 11.224], [1.163, 3.181, 11.396], [3.602, 1.123, 5.735], [3.48, 2.291, 12.439], [8.343, 5.433, 6.422], [1.749, 6.509, 7.923], [1.741, 6.582, 12.091], [8.317, 5.07, 13.547], [5.746, 3.326, 8.643], [9.01, 0.893, 9.15], [5.258, 7.344, 9.894], [5.972, 8.356, 8.845], [3.092, 10.142, 5.232], [4.138, 3.494, 8.493], [4.474, 6.785, 18.969], [0.378, 7.916, 21.744], [0.427, 9.667, 23.699], [6.996, 9.553, 20.043], [1.793, 9.665, 22.224], [1.806, 9.695, 20.056], [9.545, 8.005, 17.181], [7.041, 2.659, 22.243], [0.499, 4.247, 16.484], [5.63, 0.914, 21.754], [2.868, 8.001, 19.602], [3.101, 3.335, 16.342], [9.633, 4.41, 23.335], [7.199, 4.962, 18.006], [8.485, 9.663, 23.764], [6.035, 4.434, 19.515], [4.247, 6.288, 13.624], [8.153, 4.408, 21.956], [5.907, 4.284, 14.174], [7.041, 6.16, 22.242], [3.228, 9.664, 23.759], [8.487, 6.163, 23.764], [1.792, 2.664, 22.222], [9.926, 3.941, 18.106], [0.696, 0.765, 19.578], [9.09, 0.419, 16.64], [1.114, 1.651, 17.748], [7.045, 9.661, 22.238], [9.505, 10.424, 19.322], [4.555, 9.216, 19.614], [5.671, 2.659, 23.715], [5.626, 4.408, 21.756], [1.791, 6.166, 22.224], [2.907, 7.916, 21.94], [6.714, 6.222, 20.223], [8.156, 7.911, 21.951], [9.631, 7.912, 23.334], [2.313, 6.096, 13.868], [4.28, 4.194, 18.654], [5.627, 7.904, 21.756], [8.486, 2.658, 23.768], [9.634, 0.912, 23.333], [5.672, 6.157, 23.715], [8.367, 9.543, 18.018], [0.376, 4.414, 21.743], [0.419, 4.758, 19.638], [7.203, 7.765, 18.191], [1.169, 9.82, 16.975], [0.429, 2.665, 23.7], [1.039, 2.707, 13.649], [5.337, 1.304, 15.446], [4.374, 4.413, 23.336], [5.671, 9.661, 23.705], [0.915, 8.007, 16.277], [1.808, 6.264, 20.139], [2.91, 0.913, 21.938], [2.328, 7.571, 17.744], [4.375, 7.912, 23.336], [1.76, 5.987, 15.968], [0.126, 2.561, 15.476], [5.687, 0.672, 19.574], [2.906, 4.417, 21.94], [0.427, 6.163, 23.701], [3.456, 5.743, 17.421], [0.381, 0.919, 21.742], [4.376, 0.912, 23.335], [6.581, 2.561, 20.014], [1.486, 2.716, 20.042], [8.158, 0.911, 21.948], [2.861, 2.713, 18.185], [3.229, 2.664, 23.751], [3.229, 6.166, 23.756], [7.116, 9.524, 15.431], [8.474, 6.245, 17.876], [6.919, 0.831, 15.922], [6.743, 0.445, 17.803], [4.23, 2.845, 14.418], [3.374, 9.863, 12.681], [7.715, 3.246, 13.557], [4.012, 1.295, 18.835], [4.84, 5.834, 16.068], [5.748, 9.168, 13.233], [0.316, 0.692, 16.152], [1.842, 9.987, 13.559], [5.981, 7.888, 19.649], [0.3, 4.797, 14.213], [9.324, 5.526, 16.109], [10.404, 9.79, 14.567], [2.033, 8.252, 14.546], [9.504, 6.174, 19.313], [8.418, 5.884, 10.203], [1.874, 0.983, 14.695], [2.517, 4.065, 13.917], [1.797, 4.622, 18.117], [7.783, 2.306, 15.019]]}, "structure_after_r2SCAN": {"cell_angstrom": [10.5, 10.5, 29.0], "elements": "O Si Si O O Si Si O O Si O O O O O O Si Si O O O O O Si O O O O O Si O O Si Si Si O O O O O Si O Si O O Si O Si O O O O O O Si Si Si O Si O Si O O O O O Si Si Si O O O O O O O Hf O O Hf Hf O Hf O Hf O O Hf O O O Hf O O Hf O Hf O O Hf O O O O Hf O O O Hf Hf O O O Hf O Hf O Hf O O O Hf O Hf O Hf O O O Hf O O Hf O O Hf O Hf O O O Hf O O O Ti Ti O Lu O Ti O O O Ti Ti Ti O O O O O Lu O O O O", "tags": "01110110100100100000110011110000010110001101001101000110001101001101100012212112121121211212222111121122221221122221211121122112121112212211212211111111111111111111111", "positions_angstrom": [[3.617, 1.126, 7.366], [10.157, 2.778, 11.151], [6.587, 1.54, 10.942], [7.746, 0.85, 10.066], [2.63, 7.328, 5.539], [7.29, 8.596, 13.966], [2.452, 1.845, 11.315], [6.095, 4.151, 5.776], [8.67, 8.798, 13.115], [1.507, 3.139, 6.162], [9.418, 0.23, 5.993], [4.655, 8.308, 11.023], [2.141, 4.634, 5.923], [0.182, 6.115, 5.985], [6.035, 2.83, 10.141], [10.441, 2.784, 5.83], [6.279, 2.517, 5.966], [1.749, 6.162, 6.315], [7.219, 9.412, 6.845], [8.988, 1.961, 7.916], [1.534, 0.799, 12.187], [9.154, 3.889, 10.659], [2.459, 2.173, 5.265], [8.832, 9.543, 6.946], [7.032, 7.023, 14.286], [5.468, 0.389, 11.137], [0.788, 8.767, 12.346], [10.311, 7.197, 14.338], [9.32, 8.074, 6.549], [2.61, 7.685, 8.635], [4.846, 8.746, 6.306], [6.202, 2.205, 7.565], [6.778, 5.261, 6.767], [10.183, 8.632, 13.556], [9.443, 6.507, 6.921], [10.194, 1.45, 10.198], [7.014, 2.121, 12.412], [1.699, 2.822, 7.757], [9.465, 6.393, 8.552], [7.808, 2.2, 5.515], [9.854, 5.63, 14.464], [6.378, 6.341, 10.464], [3.26, 8.761, 6.082], [1.766, 8.102, 9.972], [5.09, 1.649, 5.25], [9.194, 1.832, 6.291], [2.874, 1.531, 9.821], [5.054, 9.548, 11.935], [9.324, 9.931, 8.444], [10.015, 6.905, 11.23], [3.969, 6.852, 8.948], [2.619, 8.9, 7.56], [6.53, 4.688, 8.266], [9.846, 2.56, 12.783], [5.873, 5.863, 14.418], [3.077, 2.262, 8.393], [6.088, 8.315, 7.212], [6.265, 6.781, 6.722], [0.998, 7.456, 11.248], [1.308, 3.112, 11.357], [3.602, 1.123, 5.735], [3.514, 2.297, 12.419], [8.343, 5.433, 6.422], [1.749, 6.509, 7.923], [1.998, 6.463, 12.042], [8.675, 4.994, 13.626], [5.746, 3.326, 8.643], [9.075, 0.898, 9.143], [5.279, 7.323, 9.877], [5.972, 8.356, 8.845], [3.092, 10.142, 5.232], [4.138, 3.494, 8.493], [5.156, 6.842, 18.883], [1.137, 7.94, 21.648], [1.186, 9.691, 23.603], [7.713, 9.586, 19.955], [2.551, 9.69, 22.128], [2.519, 9.726, 19.964], [10.124, 8.015, 17.166], [7.8, 2.683, 22.146], [0.978, 4.241, 16.461], [6.389, 0.938, 21.658], [3.548, 8.034, 19.495], [4.002, 3.342, 16.283], [10.392, 4.434, 23.238], [7.82, 4.972, 17.901], [9.244, 9.687, 23.668], [6.703, 4.452, 19.43], [4.594, 6.25, 13.518], [8.912, 4.433, 21.86], [6.26, 4.29, 14.085], [7.8, 6.184, 22.146], [3.987, 9.688, 23.662], [9.246, 6.187, 23.668], [2.551, 2.689, 22.125], [10.574, 3.822, 18.143], [1.424, 0.797, 19.466], [9.632, 0.404, 16.57], [1.823, 1.684, 17.627], [7.803, 9.685, 22.142], [10.216, 10.49, 19.245], [5.246, 9.26, 19.59], [6.43, 2.683, 23.618], [6.385, 4.432, 21.66], [2.55, 6.19, 22.128], [3.666, 7.94, 21.844], [7.451, 6.243, 20.118], [8.915, 7.935, 21.854], [10.39, 7.936, 23.238], [2.675, 6.077, 13.821], [4.907, 4.269, 18.642], [6.386, 7.929, 21.659], [9.245, 2.683, 23.671], [10.392, 0.936, 23.237], [6.431, 6.181, 23.619], [9.008, 9.608, 17.998], [1.135, 4.438, 21.646], [1.128, 4.735, 19.56], [7.808, 7.826, 18.106], [1.73, 9.827, 16.952], [1.187, 2.689, 23.604], [1.43, 2.73, 13.604], [5.726, 1.196, 15.362], [5.133, 4.437, 23.24], [6.43, 9.685, 23.609], [1.474, 8.006, 16.256], [2.552, 6.259, 20.027], [3.669, 0.937, 21.842], [2.991, 7.607, 17.647], [5.134, 7.936, 23.24], [2.216, 5.983, 15.936], [0.587, 2.573, 15.468], [6.352, 0.699, 19.505], [3.664, 4.442, 21.844], [1.186, 6.187, 23.604], [4.06, 5.766, 17.365], [1.14, 0.943, 21.646], [5.135, 0.936, 23.238], [7.282, 2.589, 19.916], [2.208, 2.738, 19.963], [8.917, 0.936, 21.851], [3.574, 2.735, 18.059], [3.988, 2.688, 23.655], [3.988, 6.19, 23.659], [7.482, 9.499, 15.297], [9.049, 6.315, 17.867], [7.316, 0.775, 15.834], [7.314, 0.423, 17.722], [4.684, 2.778, 14.282], [3.737, 9.899, 12.798], [8.059, 3.199, 13.516], [4.672, 1.327, 18.815], [5.357, 5.962, 15.968], [6.173, 9.202, 13.019], [0.872, 0.709, 16.128], [2.129, 9.963, 13.483], [6.641, 7.916, 19.584], [0.69, 4.785, 14.134], [9.812, 5.483, 16.123], [10.839, 9.707, 14.589], [2.416, 8.165, 14.455], [10.208, 6.151, 19.205], [8.494, 5.855, 10.24], [2.223, 0.965, 14.62], [2.9, 4.018, 14.065], [2.424, 4.583, 17.977], [8.149, 2.283, 14.994]]}, "run_times": ["melt and quench of 2 cells with the learned potential PET-MAD, 64 runs (167 atoms): 2,076 to 5,847 s each on 4 vCPUs (AMD EPYC, Intel Xeon).", "r²SCAN relaxation, 128 runs (167 atoms): 122 to 1,165 s each on 16 vCPUs (AMD EPYC, Intel Xeon).", "HSE06 single point, 4 runs (167 atoms): 754 to 1,381 s each on 16 vCPUs (Intel Xeon)."]}